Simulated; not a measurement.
{"formula": "Sc3P2S", "space_group": "P-3m1", "property": "orbital make-up of the electronic states", "method": {"name": "r²SCAN, with Löwdin's projections of the states", "program": "our DFT code", "known_error": "In our tests on 61 crystals, our DFT code and VASP agreed within 0.05 eV on a centre and 1 point on a share nine times in ten, but another choice of orbitals often changes a share by 10 to 60% of itself, and typically moves a centre by 0.1 eV, or by 0.3 for an early metal's d and 0.7 for a metal's p."}, "notes": ["Our DFT code projects the states on free atoms' orbitals, made orthogonal by Löwdin's method, and our own script averages over energy, so counts and shares are approximate.", "A shell's centre is the mean energy of the middle 80% of its filled states, over all its element's atoms, and its marks are the means around their 10% and 90% points. Its count includes its share of the bonds, so a formally empty shell has one too.", "Energies are from the Fermi level, and states are counted down to −17 eV. A shell may have gaps between its marks, so its centre is a mean and needn't be a level. Weight in a distant band can pull a mark far out, and the centre too.", "Densities of states are of both spins, and are converged to about 5%, except beside narrow peaks and in dips. Those at the Fermi level are averaged over about 0.1 eV, so beside a steep edge they take in its tail.", "The rest of the states lies in shells that aren't named, such as most elements' outer s, or in no orbital, as between the atoms. Most metals' empty p shells aren't projected on, so their neighbours' counts and shares take in part of that weight.", "The d shell of Sc is wide enough to take in part of the neighbours' states, so its weight in the filled states and at the Fermi level can be too high."], "values": {"filled_shells": {"Sc 3d": {"electrons_per_atom": 1.8, "centre_eV": -3.45, "lower_mark_eV": null, "upper_mark_eV": -0.7}, "P 3p": {"electrons_per_atom": 4.1, "centre_eV": -3.36, "lower_mark_eV": -5.0, "upper_mark_eV": -2.3}, "S 3p": {"electrons_per_atom": 4.8, "centre_eV": -5.13, "lower_mark_eV": -6.3, "upper_mark_eV": -3.7}}, "states_at_the_fermi_level_per_eV_per_atom": 0.25, "mean_states_per_eV_per_atom_in_ranges_from_the_fermi_level": {"−1.5 to 0 eV": 0.12, "−0.3 to 0 eV": 0.21, "0 to 0.3 eV": 0.31, "0 to 1.5 eV": 0.65}, "shares_at_the_fermi_level_percent": {"Sc 3d": 83, "P 3p": 7, "S 3p": 3, "the rest": 6}, "states_at_the_fermi_level_per_eV_per_atom_of_its_element": {"Sc 3d": 0.41, "P 3p": 0.054, "S 3p": 0.046}}, "structure": {"cell": {"a": 3.737, "c": 9.17}, "sites": [["Sc", "1a", 0, 0, 0], ["Sc", "2d", "1/3", "2/3", 0.3247], ["P", "2d", "1/3", "2/3", 0.832], ["S", "1b", 0, 0, 0.5]], "relaxed_in": "r²SCAN", "starting_structure": "a calculated one from the Open Quantum Materials Database"}, "ground_state": {"method": "r²SCAN", "program": "our DFT code", "energy_above_hull_meV_per_atom": 11, "magnetic_order": "none"}, "notes_on_the_results": {"notes": ["Part of Sc 3d lies far down, among the s bands, which pull its lower mark down to −8.5 eV, so that isn't given as a value.", "Within 1.5 eV of the Fermi level the density of states, per eV and atom and averaged over about 0.1 eV, is highest (1.04) at the upper end of that range. Within 1.5 eV of the Fermi level it is lowest (0.053) at −1.30 eV.", "The remaining notes are on the crystal's structure and ground state.", "The crystal lies 11 meV per atom above another structure of this formula, one from OQMD in space group Immm."]}, "run_times": {"this_property": ["Our DFT code, r²SCAN single point with density of states (6 atoms, 484 k-points, 2,800-point k-mesh for the density of states): 24 s on 4 vCPUs (AMD EPYC)."]}}